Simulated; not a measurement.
{"title": "Selective deposition: CCTBA [dicobalt hexacarbonyl tert-butylacetylene] on a layer of the inhibitor SiMe₃(NMe₂) [(dimethylamino)trimethylsilane] on bare Ru(0001)", "layer": {"each_molecule_binds_by": "SiMe₃(NMe₂) → SiC₅H₁₄N* + ½ H₂", "molecules_in_the_full_cell": 3, "molecules_per_nm2": 1.9, "note": "The layer is taken as given here, whether or not it would form and last at a process's temperature."}, "notation": "A star marks what is bound to the surface, and an inhibitor's group is written as its formula in square brackets.", "series": [{"series": "Selective deposition: CCTBA [dicobalt hexacarbonyl tert-butylacetylene] on a layer of SiMe₃(NMe₂) [(dimethylamino)trimethylsilane] on each surface", "what_changes": "the surface"}, {"series": "Selective deposition: each precursor on a layer of SiMe₃(NMe₂) [(dimethylamino)trimethylsilane] on bare Ru(0001)", "what_changes": "the precursor"}, {"series": "Selective deposition: CCTBA [dicobalt hexacarbonyl tert-butylacetylene] on a layer of each inhibitor on bare Ru(0001)", "what_changes": "the inhibitor"}], "method": {"slab": "The slab was cut from the bulk crystal, with 4 atomic layers. The lowest 2 are held at the bulk's places. Its pattern was then repeated in a wider cell. Learned potentials proposed the layer's packing. For this record DFT relaxed all but the 50 held atoms of the slab's 163 (Ru₁₀₀Si₃C₁₅H₄₂N₃), in a periodic cell of 13.49 by 13.49 Å at 120° (1.57 nm²) that is 30 Å high. Those atoms and that height are the full layer's.", "dft": "Plane-wave PAW DFT, with a cutoff of 540 eV (around which the plane waves fade out), a 2×2 mesh of k-points shifted from Γ by 0.5 and 0.5 of a step, Gaussian smearing of 0.2 eV and a dipole correction. Each gas is one molecule in a box, at the same cutoff. Structures were converged on r²SCAN+rVV10's own forces, to 0.05 eV/Å, or at worst 0.1, unless a doubt says otherwise, by our optimiser, in which a learned potential only chooses the next point. Each energy is then a single point with a search for lower electronic states, magnetic ones included. The values in optB88-vdW and rev-vdW-DF2 are such single points on r²SCAN+rVV10's structures, and not those methods' own minima or saddles.", "search": "The structures were proposed by the potential PET-MAD (PET-MAD-S 1.6, learned from r²SCAN without spin), with D3(BJ) added. For binding, the whole precursor was dropped on the layer from up to 30 starts, and the lowest were briefly annealed with the layer. A reaction's own start counts as bound too, unless the potential's way in to it has a hump that would hinder it. A lower start behind such a hump is noted, or listed as a reaction if it binds by over 1.8 eV. Each search's energies count from the lowest, in DFT, of a few forms of the layer alone, among them any lower one that it had itself made. These reactions were searched, unless a note says otherwise: the sort that is fastest on the clean face and up to two others, at the roomiest places that the layer leaves, and the likeliest of a few sorts of attack on the inhibitor. For each, the precursor was lowered into the layer from up to 30 starts, held with its bonds half made, and annealed. The lowest structures were climbed to saddles, or scanned along those bonds. Where the top was low, the precursor was also drawn back out by stages, to look for a higher point on its way in. DFT then converged the best path's top and its products, but didn't follow the path between them. A saddle has a negative curvature in DFT along the reacting bonds, and may have soft unstable motions besides. Where none was reached, the top is a structure that springs held, without the springs' energy, which can lie above or below the true saddle. Where the way in has a top too, the values are for the one whose free energy at 500 K is estimated to be higher, and each rate takes whichever is higher by its own method and temperature. Where the best pose bound unusually weakly in DFT, and had disturbed the layer or bonded to it, the precursor was also dropped on the undisturbed layer, and that pose is given if it's clearly lower. A second learned potential also annealed some of the best structures, and its structure is used where DFT found that clearly lower. A lower pose or path, or another reaction altogether, may exist.", "states": "All of these are r²SCAN+rVV10's, unless a key names another method. An atom's number is its place in the cell, and a bonded neighbour is any atom within about 1.3 times the sum of the covalent radii, which at a saddle can be a mere contact. Energies count from the surface before the step, with any arriving gas far away. The dipole is the whole cell's, and is positive where its positive end is on top. The room above a site is the mean distance to the inhibitors' nearest heavy atom from points 1.5, 3 and 4.5 Å above it, each counted up to 6 Å. Positions are those of the precursor and the atoms that hold it, with the vacuum along +z.", "rates": "Rates are by transition-state theory, from each named method's energies on r²SCAN+rVV10's structures, with a value for each temperature. The spread is the range of the methods' logarithms. rev-vdW-DF2 and optB88-vdW are close kin, so their agreement shows little. Gases are ideal, with their translation, rigid rotation, symmetry number and spin. Estimated vibrations come from a rule of ours, which turns a gas's rigid motions into soft vibrations and is fitted to calculated ones, so their prefactors are only typical ones. On 919 calculated states, most of them outside that fit, it misses the free energy's thermal part by 12% on average (about 13-fold in a rate at 280 °C), and by far more with bulky ligands, so it's shifted to match a like calculated state where there is one. For a bulky precursor that is bonded or reacting on an insulator's layer, that shift instead comes from fits of ours to how tightly its structure is held, made on about 4,000 calculated states. With each face left out in turn, they miss those states' thermal part by 5% on average (about threefold in a rate at 250 °C). They're less sure in the most crowded states, and at a top that is no saddle. On a conductor's layer the same fits are used, and are less sure, since they were made on insulators. They're corrected there by half of their mean miss on the clean face, for that precursor or else for others. Every site is taken to cover 0.2 nm², to match the calculated one, to ignore its neighbours and to trap each molecule that strikes it while it's empty. Desorption follows from that by detailed balance. “At once” marks a constant over kT/h, about 10¹³ s⁻¹, where this theory fails and no spread is given. A reaction's rate is how fast an unreacted site is converted for good, if that were its only reaction. A product can fall back until its by-product leaves, or until a further step uses it up, which is assumed to take a second. Only the time that a site spends unreacted is counted, unless a reaction's note says otherwise, so a rate can exceed that step's. An H atom that splits off an arriving molecule on a metal is assumed not to return. The rate includes the wait for a molecule, so it can't exceed the collisions, and methods that all reach that limit may still differ on the barrier. Tunnelling, other conformers and a weakly bound molecule's free gliding are left out, so the spread isn't the whole error. These are single steps on an ideal face, and not rates of growth."}, "known_errors": ["This method's transition states missed our check against measurements: r²SCAN+rVV10 put 18 of 19, mostly of small molecules on silicon and metals, lower against the gas than experiments do, and was off by 0.38 eV on average (76% of their mean size, or 3.7 decades in a rate at 250 °C), and rev-vdW-DF2 by 0.30 eV (59%). A second check judged r²SCAN+rVV10's mean errors by pass marks that we fixed beforehand. Its measurements are mostly of small molecules, and its desorptions mostly of weakly bound ones, near 200 K. The 55 free-energy barriers to desorption from metals were 22% off, mostly too high, which passes, but is no better than guessing one value for all (rev-vdW-DF2 was 30% off, mostly too low, and misses). Without Au and Ag r²SCAN+rVV10's error is 32%, which would miss. The 31 on bare oxides and graphite were 18% off, which passes (rev-vdW-DF2 was 29% off, and misses). The 20 prefactors of desorption were 1.5 decades off, mostly too high, which only just passes, but is no better than guessing one value for all. The 16 free-energy barriers to a first reaction on metals were 26% off, mostly too low, which misses (rev-vdW-DF2 was 26% off, mostly too low, and misses). The 14 free-energy barriers to a layer's decomposition on metals were 51% off, mostly too high, which misses, and is no better than guessing one value for all (rev-vdW-DF2 was 50% off, and misses). The worst was four times too high, in a perfect layer that left its fragments no free site, and 3 more layers gave no value. The 10 chances that a precursor reacts at a collision were 4.2 decades off, too high in 8, which misses, and is no better than guessing one value for all (rev-vdW-DF2 was 4.0 decades off, too high in 8, and misses). About half of those references are our estimates from the dose that saturates a face, whereas the calculation is for its best site. The 12 chances that H₂ or CH₄ reacts at a collision with a metal were 1.6 decades off, too high in 12, which passes (rev-vdW-DF2 was 1.0 decades off, too high in 10, and passes). The 43 full layers' densities were 27% off, which misses. On metals the outcome was right for 42 of 43 molecules that react on heating, and 18 of 27 that leave whole, which misses. Another 5 of its slowest cases hadn't ended. No rate was checked for a precursor of Mo, Ru or Hf, on a native oxide, or for any precursor on a layer.", "The layer is one packing in a small periodic cell, on an ideal slab, and a missing molecule repeats in every cell. A real layer has a range of gaps, and boundaries and dirt, and can spread aside to make room. A co-reactant can also change it, as by hydrolysing a silane's remaining ligands. So these numbers don't say whether a real film grows. No barrier in a layer has been checked against a measurement.", "Forty cases on layers were searched again, from another seed and with twice the effort. In r²SCAN+rVV10, 76 bound states moved by 0.06 eV on average (5% of the binding), and three were lower by 0.2 to 0.9 eV. 126 reactions' tops moved by 0.15 eV (13% of their mean distance from the gas's level): 12 were lower by 0.2 to 1.3 eV, and 14 higher by 0.2 to 1.0. So the fastest rate at 250 °C moved over a hundredfold on 17 of 75 faces. Both searches share their potentials and their rules for sites, and can miss the same path.", "Outside the rates, energies are electronic ones, extrapolated to no smearing, with no zero-point, thermal or entropy terms and no spin–orbit coupling. They hold for this slab and coverage, and the slab's size wasn't varied for this case.", "These are calculated steps on ideal slabs, and no forecast of whether or where a film grows, even where the methods agree. A rule that we built on such steps called 22 of 50 published cases of selective deposition rightly (44%), where always saying “no selectivity” gets 25."], "on_the_layer_with_one_molecule_missing": {"the_layer_alone": {"room_above_the_roomiest_site_Å": 5.8, "work_function_eV": 3.49, "dipole_e_Å": 1.47}, "binding": {"value": {"quantity": "adsorption energy of the whole precursor, which is negative where it binds", "eV": {"r²SCAN+rVV10": -7.68, "optB88-vdW": -6.22, "rev-vdW-DF2": -6.67}, "agreement": "The slab's 3 methods with dispersion agree on the sign, and span 1.46 eV, or 19% of r²SCAN+rVV10's value."}, "held_by": "bonding of its C to the face's Ru, bonding of its Co to the face's Ru, bonding of its H to the face's Ru and bonding of its O to the face's Ru", "shortest_distances_Å": {"its C to the face's Ru": 2.07}, "height_of_its_Co_above_the_undisturbed_layer's_highest_heavy_atom_Å": -2.4, "bader_charge_of_the_bound_molecule_e": -2.9}, "reactions": [{"sort": "scission of one of its C–H bonds", "equation": "CCTBA → C₁₂H₉Co₂O₆* + H*, by C–H scission", "outcome": "DFT converged a saddle. On the way in between the inhibitors, the potential found no hump that lay above both its own top of the reaction and a level 1.1 eV under the gas.", "doubts": ["Some of these results are doubtful; see the notes after them."], "values": [{"quantity": "energy of the saddle, from the layer and the gas apart", "eV": {"r²SCAN+rVV10": -7.5, "optB88-vdW": -6.04, "rev-vdW-DF2": -6.51}, "agreement": "The slab's 3 methods with dispersion agree on the sign, and span 1.46 eV, or 19% of r²SCAN+rVV10's value."}, {"quantity": "barrier, from the bound precursor to the saddle", "eV": {"r²SCAN+rVV10": 0.17, "optB88-vdW": 0.18, "rev-vdW-DF2": 0.16}, "agreement": "The slab's 3 methods with dispersion span 0.02 eV, or 12% of r²SCAN+rVV10's value."}, {"quantity": "that top less the same reaction's on the clean face, each from its own reactants apart, in its own cell and at its own best site, which needn't be the same one", "eV": {"r²SCAN+rVV10": -0.47, "optB88-vdW": -0.46, "rev-vdW-DF2": -0.4}, "agreement": "The slab's 3 methods with dispersion agree on the sign, and span 0.07 eV, or 15% of r²SCAN+rVV10's value."}, {"quantity": "reaction energy with all the products on the surface, from the layer and the gas apart", "eV": {"r²SCAN+rVV10": -8.13, "optB88-vdW": -6.69, "rev-vdW-DF2": -7.11}, "agreement": "The slab's 3 methods with dispersion agree on the sign, and span 1.44 eV, or 18% of r²SCAN+rVV10's value."}], "states": [{"state": "the reaction's top", "energy_eV": -7.5, "lengths_Å": {"C148–H172": 1.59, "H172–Ru92": 1.64, "C148–Ru87": 2.04}, "height_of_its_Co_above_the_undisturbed_layer's_highest_heavy_atom_Å": -2.4, "bonded_neighbours_Å": {"Ru87": "C148 2.04, C154 2.17, Co149 2.57, 9 Ru at 2.65 to 2.76", "Ru92": "H172 1.64, C148 2.11, 9 Ru at 2.65 to 2.74", "C148": "C147 1.42, Ru87 2.04, Ru91 2.04, Ru92 2.11", "H172": "Ru92 1.64"}, "bader_charges_e": {"Ru87": 0.19, "Ru92": 0.1, "C148": -0.46, "H172": -0.07}, "work_function_eV": 3.99, "dipole_e_Å": 0.99}, {"state": "the products on the surface", "energy_eV": -8.13, "lengths_Å": {"C148–H172": 2.81, "H172–Ru92": 1.81, "C148–Ru87": 2.04}, "height_of_its_Co_above_the_undisturbed_layer's_highest_heavy_atom_Å": -2.4, "bonded_neighbours_Å": {"C148": "C147 1.40, Ru87 2.04, Ru91 2.04, Ru92 2.08", "H172": "Ru92 1.81, Ru97 1.86"}, "bader_charges_e": {"Ru87": 0.18, "Ru92": 0.19, "C148": -0.5, "H172": -0.28}, "work_function_eV": 4.09, "dipole_e_Å": 0.91}], "notes_on_the_results": {"doubts": ["Its saddle wasn't followed down to the reactants and the products."]}}], "not_searched": ["No further reaction was searched, since in the learned potential the precursor reacts freely with the face itself."], "note_on_the_rates": "The bound precursor hardly leaves at these temperatures, so its metal is taken up however slowly it then reacts.", "rates": {"celsius": [150, 250, 350], "gas_pressure_Pa": 10, "log10_collisions_with_a_site_per_second": [4.1, 4.1, 4.0], "the_whole_molecule": {"vibrations": "estimated", "entropy_of_adsorption_J_per_mol_K_at_250_C_and_1_bar": -287, "desorption": {"log10_prefactor_per_second_at_250_C": 22.8, "arrhenius_activation_energy_eV_at_250_C": {"r²SCAN+rVV10": 7.68, "rev-vdW-DF2": 6.67, "optB88-vdW": 6.22}, "log10_rate_constant_per_second": {"r²SCAN+rVV10": [-68.6, -51.1, -39.3], "rev-vdW-DF2": [-56.7, -41.5, -31.2], "optB88-vdW": [-51.2, -37.0, -27.5], "spread": [17.4, 14.1, 11.8]}}, "log10_share_of_sites_taken_if_it_did_not_react": {"r²SCAN+rVV10": [0.0, 0.0, 0.0], "rev-vdW-DF2": [0.0, 0.0, 0.0], "optB88-vdW": [0.0, 0.0, 0.0], "spread": [0.0, 0.0, 0.0]}}, "reactions": [{"equation": "CCTBA → C₁₂H₉Co₂O₆* + H*, by C–H scission", "vibrations": "estimated", "over_its_transition_state_from_the_bound_molecule": {"log10_prefactor_per_second_at_250_C": 12.7, "arrhenius_activation_energy_eV_at_250_C": {"r²SCAN+rVV10": 0.07, "rev-vdW-DF2": 0.06, "optB88-vdW": 0.08}, "log10_rate_constant_per_second": {"r²SCAN+rVV10": [11.8, 12.0, 12.1], "rev-vdW-DF2": [11.9, 12.0, 12.2], "optB88-vdW": [11.7, 11.9, 12.0], "spread": [0.2, 0.1, 0.2]}}, "log10_reverse_rate_constant_per_second": {"r²SCAN+rVV10": [5.8, 7.2, 8.1], "rev-vdW-DF2": [6.2, 7.5, 8.3], "optB88-vdW": [5.6, 7.0, 7.9], "spread": [0.6, 0.5, 0.4]}, "log10_chance_that_a_colliding_molecule_reacts_before_it_leaves": {"r²SCAN+rVV10": [0.0, 0.0, 0.0], "rev-vdW-DF2": [0.0, 0.0, 0.0], "optB88-vdW": [0.0, 0.0, 0.0], "spread": [0.0, 0.0, 0.0]}, "log10_rate_per_site_per_second": {"r²SCAN+rVV10": [4.1, 4.1, 4.0], "rev-vdW-DF2": [4.1, 4.1, 4.0], "optB88-vdW": [4.1, 4.1, 4.0], "spread": [0.0, 0.0, 0.0]}}]}}, "run_times": ["annealing of the layer with the learned potential PET-MAD and D3(BJ), 2 runs (142 to 163 atoms): 579 to 764 s each on 16 vCPUs (Intel Xeon).", "search for the precursor's poses on the layer with the learned potential PET-MAD and D3(BJ), 2 runs (172 to 193 atoms): 932 to 968 s each on 16 vCPUs (AMD EPYC, Intel Xeon).", "search for the precursor's reaction in the layer with the learned potential PET-MAD and D3(BJ), 3 runs (172 to 193 atoms): 2,200 to 5,156 s each on 16 vCPUs (Intel Xeon).", "r²SCAN+rVV10 relaxation of a molecule in the DFT code, with the learned potential PET-MAD choosing the steps (30 atoms): 45 s on 16 vCPUs (AMD EPYC).", "r²SCAN+rVV10 single point of a molecule in the DFT code, with a search for lower electronic states (30 atoms): 85 s on 16 vCPUs (AMD EPYC).", "r²SCAN+rVV10 relaxation, with the learned potential PET-MAD choosing the steps, 16 runs (142 to 193 atoms): 132 to 927 s each on 16 vCPUs (AMD EPYC, Intel Xeon).", "anneals by molecular dynamics, and relaxations with a learned potential, and not DFT, 5 runs (172 to 193 atoms): 142 to 188 s each on one shared H100.", "r²SCAN+rVV10 single point, with a search for lower electronic states, 10 runs (142 to 193 atoms): 1,655 to 9,404 s each on 16 vCPUs (AMD EPYC, Intel Xeon).", "r²SCAN+rVV10 held relaxation, with the learned potential PET-MAD choosing the steps, 2 runs (193 atoms): 530 to 4,163 s each on 16 vCPUs (AMD EPYC, Intel Xeon).", "a run of the DFT code that needed more memory, 6 runs (193 atoms): 917 to 4,180 s each on 16 vCPUs (AMD EPYC, Intel Xeon).", "r²SCAN+rVV10 single point, with a search for lower electronic states, 5 runs (193 atoms): 1,121 to 4,364 s each on 32 vCPUs (AMD EPYC, Intel Xeon).", "r²SCAN+rVV10 held relaxation, with the learned potential PET-MAD choosing the steps, 2 runs (193 atoms): 890 to 1,991 s each on 32 vCPUs (AMD EPYC).", "r²SCAN+rVV10 search for a saddle in the DFT code, with the learned potential PET-MAD choosing the steps, 4 runs (172 to 193 atoms): 410 to 1,861 s each on 16 vCPUs (AMD EPYC).", "rev-vdW-DF2 single point, with a search for lower electronic states, 10 runs (142 to 193 atoms): 692 to 3,521 s each on 16 vCPUs (AMD EPYC, Intel Xeon).", "optB88-vdW single point, with a search for lower electronic states, 12 runs (142 to 193 atoms): 1,115 to 4,502 s each on 16 vCPUs (AMD EPYC, Intel Xeon).", "rev-vdW-DF2 single point of a molecule in the DFT code, with a search for lower electronic states (30 atoms): 55 s on 16 vCPUs (Intel Xeon).", "optB88-vdW single point of a molecule in the DFT code, with a search for lower electronic states (30 atoms): 40 s on 16 vCPUs (Intel Xeon).", "rev-vdW-DF2 single point, with a search for lower electronic states, 4 runs (193 atoms): 606 to 2,109 s each on 32 vCPUs (AMD EPYC, Intel Xeon).", "optB88-vdW single point, with a search for lower electronic states, 2 runs (193 atoms): 1,915 to 2,037 s each on 32 vCPUs (Intel Xeon).", "search for the precursor's poses on the undisturbed layer with the learned potential PET-MAD and D3(BJ) (193 atoms): 499 s on 16 vCPUs (AMD EPYC)."]}